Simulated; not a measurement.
{"formula": "Cu2ScAlO4", "space_group": "P-3m1", "property": "orbital make-up of the electronic states", "method": {"name": "r²SCAN, with Löwdin's projections of the states", "program": "our DFT code", "known_error": "In our tests on 61 crystals, our DFT code and VASP agreed within 0.05 eV on a centre and 1 point on a share nine times in ten, but another choice of orbitals often changes a share by 10 to 60% of itself, and typically moves a centre by 0.1 eV, or by 0.3 for an early metal's d and 0.7 for a metal's p."}, "notes": ["Our DFT code projects the states on free atoms' orbitals, made orthogonal by Löwdin's method, and our own script averages over energy, so counts and shares are approximate.", "A shell's centre is the mean energy of the middle 80% of its filled states, over all its element's atoms, and its marks are the means around their 10% and 90% points. Its count includes its share of the bonds, so a formally empty shell has one too.", "What a shell has below the lowest energy that is counted, as in the 2s bands of N, O and F, is left out, so its count can be short.", "Energies are from the valence-band top, and states are counted down to −12 eV. A shell may have gaps between its marks, so its centre is a mean and needn't be a level. Weight in a distant band can pull a mark far out, and the centre too.", "The shares of the highest filled and the lowest empty state are means over any states that are degenerate with them. Those within 0.3 eV can differ, since a flatter band nearby can outweigh that state.", "The d shell of Sc is wide enough to take in part of the neighbours' states, so its weight in the filled states can be too high.", "The remaining notes are on the crystal's structure and ground state.", "r²SCAN binds monovalent Cu in oxides too weakly against divalent Cu and the metal, by about 0.1 eV for each Cu atom in our test against measurement. So it makes Cu₂O unstable against CuO and Cu, though the real one is stable.", "r²SCAN puts Cu's and Ag's filled d levels too high, so such a compound's gap is typically 0.8 to 1.5 eV too narrow, and can close."], "caution": "Some of these results are doubtful; see the notes after them.", "structure": {"cell": {"a": 3.029, "c": 11.388}, "sites": [["Cu", "2d", "1/3", "2/3", 0.257], ["Sc", "1a", 0, 0, 0], ["Al", "1b", 0, 0, 0.5], ["O", "2d", "1/3", "2/3", 0.0964], ["O", "2d", "1/3", "2/3", 0.4197]], "relaxed_in": "r²SCAN", "starting_structure": "a calculated one from the Open Quantum Materials Database"}, "values": {"filled_shells": {"Cu 3d": {"electrons_per_atom": 9.6, "centre_eV": -1.45, "lower_mark_eV": -3.5, "upper_mark_eV": -0.7}, "Sc 3d": {"electrons_per_atom": 1.3, "centre_eV": -4.66, "lower_mark_eV": -6.1, "upper_mark_eV": -1.7}, "Al 3p": {"electrons_per_atom": 0.7, "centre_eV": -5.58, "lower_mark_eV": -7.0, "upper_mark_eV": -2.8}, "O 2p": {"electrons_per_atom": 5.1, "centre_eV": -4.65, "lower_mark_eV": -6.8, "upper_mark_eV": -2.5}}, "shares_within_0.3_eV_of_the_valence_band_top_percent": {"Cu 3d": 74, "O 2p": 13, "Sc 3d": 1, "the rest": 12}, "shares_within_0.3_eV_of_the_conduction_band_bottom_percent": {"Sc 3d": 38, "Cu 3d": 11, "O 2p": 7, "Al 3p": 1, "the rest": 42}, "shares_of_the_highest_filled_state_percent": {"Cu 3d": 73, "O 2p": 15, "the rest": 11}, "shares_of_the_lowest_empty_state_percent": {"Cu 3d": 27, "Sc 3d": 11, "O 2p": 4, "the rest": 58}}, "ground_state": {"method": "r²SCAN", "program": "our DFT code", "energy_above_hull_meV_per_atom": 83, "magnetic_order": "none"}, "notes_on_the_results": {"notes": ["The rest of the states lies in shells that aren't named, such as most elements' outer s, or in no orbital, as between the atoms. At the conduction-band bottom it is so large that the named shells are a poor description. Most metals' empty p shells aren't projected on, so their neighbours' counts and shares take in part of that weight."]}, "run_times": {"this_property": ["Our DFT code, r²SCAN single point with density of states (8 atoms, 300 k-points, 2,205-point k-mesh for the density of states): 7 s on 16 vCPUs (AMD EPYC)."]}}